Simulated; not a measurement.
{"series": "Core levels of the products of the adsorption of SiCl2 on Si(100)", "what_changes": "how the surface is ended", "about": "These values are gathered from the members' own records, and the series may have further members that aren't given here. A pair of members is compared in the methods that have both. The methods disagree on it if two put it in opposite orders, each by more than any stated margin, and it's otherwise too close to tell if one is within that margin. Signs are counted likewise. A percentage is null where the mean size is within the margin. Agreement between methods doesn't show that they're right.", "quantities": [{"quantity": "Si 2p3/2 binding energy from the clean face's vacuum level, in eV", "methods_and_checks": ["Plane-wave PAW DFT in VASP 6.6.1, as the difference of total energies with and without a core hole, corrected on a surface for the hole's periodic images. Each functional takes the same structure, which r²SCAN+rVV10 in our DFT code relaxed, mostly from a learned potential's proposal. Each element's binding energies are tied to one measured line, so the functionals' agreement on their size shows little, and it's their changes between members that test them. The runs have a frozen core, and on our test molecules r²SCAN's 2p shifts of Al, Si, P and S were on average 6 to 7% larger than all-electron PySCF's, by up to 0.6 eV, and some metals' were off by as large a share or more. A small shift whose initial- and final-state parts nearly cancel can be off by a larger one. A member with unlike atoms of an element gives the sort that its note names. Unless the quantity names an element, that atom can be of another element from one member to the next, as the one that binds comes first. Outside metals each face has its own zero, its vacuum level, so a change of binding energy between faces includes that of their potentials, and spectra wouldn't show it as it stands. Members can differ in their site and coverage, and their own records have the known errors."], "members": [{"member": "bare Si(100), with buckled dimers (p(2×2))", "note": "2p3/2 of Si in ClSi, bonded to Cl, and to 3 Si of the surface; its sort is unchecked against measurements", "r²SCAN": 105.56, "HSE06": 105.7, "PBEsol": 105.53}, {"member": "Si(100)-(2×1), with one Cl on each dimer atom", "note": "2p3/2 of Si in Cl2Si, bonded to 2 Cl, and to Cl and Si of the surface; its sort is unchecked against measurements", "r²SCAN": 107.69, "HSE06": 107.82, "PBEsol": 107.51}, {"member": "Si(100)-(2×1), with one H on each dimer atom", "note": "2p3/2 of Si in Cl2Si, bonded to 2 Cl, and to 2 Si of the surface; its sort is unchecked against measurements", "r²SCAN": 105.72, "HSE06": 105.8, "PBEsol": 105.68}, {"member": "Si(100)-(2×1), with one OH and one H on each dimer, and every OH on the same side of the row", "note": "2p3/2 of Si in Cl2Si, bonded to 2 Cl, and to O and Si of the surface; its sort is unchecked against measurements", "r²SCAN": 106.51, "HSE06": 106.61, "PBEsol": 106.36}], "agreement": {"margin": 0.1, "all methods": {"on_each_member's_sign": {"agree": 4, "disagree": 0}, "on_each_pair's_order": {"agree": 5, "disagree": 0, "too_close_to_tell": 1}}, "HSE06 against r²SCAN": {"on_each_member's_sign": {"agree": 4, "disagree": 0}, "on_each_pair's_order": {"agree": 5, "disagree": 0, "too_close_to_tell": 1}, "mean_difference": 0.112, "mean_absolute_difference_as_percent_of_the_mean_size": 0.1, "mean_absolute_difference_in_changes_between_members_as_percent_of_their_mean_size": 2.9}, "PBEsol against r²SCAN": {"on_each_member's_sign": {"agree": 4, "disagree": 0}, "on_each_pair's_order": {"agree": 6, "disagree": 0}, "mean_difference": -0.1, "mean_absolute_difference_as_percent_of_the_mean_size": 0.1, "mean_absolute_difference_in_changes_between_members_as_percent_of_their_mean_size": 7.8}}}, {"quantity": "shift from free SiCl2's Si bonded to 2 Cl, in eV", "methods_and_checks": ["Plane-wave PAW DFT in VASP 6.6.1, as the difference of total energies with and without a core hole, corrected on a surface for the hole's periodic images. Each functional takes the same structure, which r²SCAN+rVV10 in our DFT code relaxed, mostly from a learned potential's proposal. Each element's binding energies are tied to one measured line, so the functionals' agreement on their size shows little, and it's their changes between members that test them. The runs have a frozen core, and on our test molecules r²SCAN's 2p shifts of Al, Si, P and S were on average 6 to 7% larger than all-electron PySCF's, by up to 0.6 eV, and some metals' were off by as large a share or more. A small shift whose initial- and final-state parts nearly cancel can be off by a larger one. A member with unlike atoms of an element gives the sort that its note names. Unless the quantity names an element, that atom can be of another element from one member to the next, as the one that binds comes first. Outside metals each face has its own zero, its vacuum level, so a change of binding energy between faces includes that of their potentials, and spectra wouldn't show it as it stands. Members can differ in their site and coverage, and their own records have the known errors."], "members": [{"member": "bare Si(100), with buckled dimers (p(2×2))", "note": "2p3/2 of Si in ClSi, bonded to Cl, and to 3 Si of the surface; counted from free SiCl2's Si bonded to 2 Cl; its sort is unchecked against measurements", "r²SCAN": -3.67, "HSE06": -3.73, "PBEsol": -3.7}, {"member": "Si(100)-(2×1), with one Cl on each dimer atom", "note": "2p3/2 of Si in Cl2Si, bonded to 2 Cl, and to Cl and Si of the surface; counted from free SiCl2's Si bonded to 2 Cl; its sort is unchecked against measurements", "r²SCAN": -1.53, "HSE06": -1.61, "PBEsol": -1.72}, {"member": "Si(100)-(2×1), with one H on each dimer atom", "note": "2p3/2 of Si in Cl2Si, bonded to 2 Cl, and to 2 Si of the surface; counted from free SiCl2's Si bonded to 2 Cl; its sort is unchecked against measurements", "r²SCAN": -3.51, "HSE06": -3.63, "PBEsol": -3.55}, {"member": "Si(100)-(2×1), with one OH and one H on each dimer, and every OH on the same side of the row", "note": "2p3/2 of Si in Cl2Si, bonded to 2 Cl, and to O and Si of the surface; counted from free SiCl2's Si bonded to 2 Cl; its sort is unchecked against measurements", "r²SCAN": -2.72, "HSE06": -2.82, "PBEsol": -2.87}], "agreement": {"margin": 0.1, "all methods": {"on_each_member's_sign": {"agree": 4, "disagree": 0}, "on_each_pair's_order": {"agree": 5, "disagree": 0, "too_close_to_tell": 1}}, "HSE06 against r²SCAN": {"on_each_member's_sign": {"agree": 4, "disagree": 0}, "on_each_pair's_order": {"agree": 5, "disagree": 0, "too_close_to_tell": 1}, "mean_difference": -0.09, "mean_absolute_difference_as_percent_of_the_mean_size": 3.1, "mean_absolute_difference_in_changes_between_members_as_percent_of_their_mean_size": 2.8}, "PBEsol against r²SCAN": {"on_each_member's_sign": {"agree": 4, "disagree": 0}, "on_each_pair's_order": {"agree": 6, "disagree": 0}, "mean_difference": -0.103, "mean_absolute_difference_as_percent_of_the_mean_size": 3.6, "mean_absolute_difference_in_changes_between_members_as_percent_of_their_mean_size": 8.2}}}, {"quantity": "Cl 2p3/2 binding energy from the clean face's vacuum level, in eV", "methods_and_checks": ["Plane-wave PAW DFT in VASP 6.6.1, as the difference of total energies with and without a core hole, corrected on a surface for the hole's periodic images. Each functional takes the same structure, which r²SCAN+rVV10 in our DFT code relaxed, mostly from a learned potential's proposal. Each element's binding energies are tied to one measured line, so the functionals' agreement on their size shows little, and it's their changes between members that test them. The runs have a frozen core, and on our test molecules r²SCAN's 2p shifts of Al, Si, P and S were on average 6 to 7% larger than all-electron PySCF's, by up to 0.6 eV, and some metals' were off by as large a share or more. A small shift whose initial- and final-state parts nearly cancel can be off by a larger one. A member with unlike atoms of an element gives the sort that its note names. Unless the quantity names an element, that atom can be of another element from one member to the next, as the one that binds comes first. Outside metals each face has its own zero, its vacuum level, so a change of binding energy between faces includes that of their potentials, and spectra wouldn't show it as it stands. Members can differ in their site and coverage, and their own records have the known errors."], "members": [{"member": "bare Si(100), with buckled dimers (p(2×2))", "note": "2p3/2 of Cl, bonded to Si of the surface; its sort is unchecked against measurements", "r²SCAN": 204.03, "HSE06": 203.98, "PBEsol": 203.96}, {"member": "Si(100)-(2×1), with one Cl on each dimer atom", "note": "2p3/2 of Cl in Cl2Si, bonded to Si; its sort is unchecked against measurements", "r²SCAN": 205.06, "HSE06": 205.07, "PBEsol": 204.98}, {"member": "Si(100)-(2×1), with one H on each dimer atom", "note": "2p3/2 of Cl in Cl2Si, bonded to Si; its sort is unchecked against measurements", "r²SCAN": 203.92, "HSE06": 203.89, "PBEsol": 203.89}, {"member": "Si(100)-(2×1), with one OH and one H on each dimer, and every OH on the same side of the row", "note": "2p3/2 of Cl in Cl2Si, bonded to Si; its sort is unchecked against measurements", "r²SCAN": 204.16, "HSE06": 204.17, "PBEsol": 204.1}], "agreement": {"margin": 0.1, "all methods": {"on_each_member's_sign": {"agree": 4, "disagree": 0}, "on_each_pair's_order": {"agree": 5, "disagree": 0, "too_close_to_tell": 1}}, "HSE06 against r²SCAN": {"on_each_member's_sign": {"agree": 4, "disagree": 0}, "on_each_pair's_order": {"agree": 5, "disagree": 0, "too_close_to_tell": 1}, "mean_difference": -0.015, "mean_absolute_difference_as_percent_of_the_mean_size": 0.0, "mean_absolute_difference_in_changes_between_members_as_percent_of_their_mean_size": 6.2}, "PBEsol against r²SCAN": {"on_each_member's_sign": {"agree": 4, "disagree": 0}, "on_each_pair's_order": {"agree": 5, "disagree": 0, "too_close_to_tell": 1}, "mean_difference": -0.06, "mean_absolute_difference_as_percent_of_the_mean_size": 0.0, "mean_absolute_difference_in_changes_between_members_as_percent_of_their_mean_size": 4.5}}}, {"quantity": "shift from free SiCl2's Cl bonded to Si, in eV", "methods_and_checks": ["Plane-wave PAW DFT in VASP 6.6.1, as the difference of total energies with and without a core hole, corrected on a surface for the hole's periodic images. Each functional takes the same structure, which r²SCAN+rVV10 in our DFT code relaxed, mostly from a learned potential's proposal. Each element's binding energies are tied to one measured line, so the functionals' agreement on their size shows little, and it's their changes between members that test them. The runs have a frozen core, and on our test molecules r²SCAN's 2p shifts of Al, Si, P and S were on average 6 to 7% larger than all-electron PySCF's, by up to 0.6 eV, and some metals' were off by as large a share or more. A small shift whose initial- and final-state parts nearly cancel can be off by a larger one. A member with unlike atoms of an element gives the sort that its note names. Unless the quantity names an element, that atom can be of another element from one member to the next, as the one that binds comes first. Outside metals each face has its own zero, its vacuum level, so a change of binding energy between faces includes that of their potentials, and spectra wouldn't show it as it stands. Members can differ in their site and coverage, and their own records have the known errors."], "members": [{"member": "bare Si(100), with buckled dimers (p(2×2))", "note": "2p3/2 of Cl, bonded to Si of the surface; counted from free SiCl2's Cl bonded to Si; its sort is unchecked against measurements", "r²SCAN": -2.11, "HSE06": -2.12, "PBEsol": -2.19}, {"member": "Si(100)-(2×1), with one Cl on each dimer atom", "note": "2p3/2 of Cl in Cl2Si, bonded to Si; counted from free SiCl2's Cl bonded to Si; its sort is unchecked against measurements", "r²SCAN": -1.08, "HSE06": -1.03, "PBEsol": -1.17}, {"member": "Si(100)-(2×1), with one H on each dimer atom", "note": "2p3/2 of Cl in Cl2Si, bonded to Si; counted from free SiCl2's Cl bonded to Si; its sort is unchecked against measurements", "r²SCAN": -2.22, "HSE06": -2.21, "PBEsol": -2.26}, {"member": "Si(100)-(2×1), with one OH and one H on each dimer, and every OH on the same side of the row", "note": "2p3/2 of Cl in Cl2Si, bonded to Si; counted from free SiCl2's Cl bonded to Si; its sort is unchecked against measurements", "r²SCAN": -1.97, "HSE06": -1.93, "PBEsol": -2.05}], "agreement": {"margin": 0.1, "all methods": {"on_each_member's_sign": {"agree": 4, "disagree": 0}, "on_each_pair's_order": {"agree": 5, "disagree": 0, "too_close_to_tell": 1}}, "HSE06 against r²SCAN": {"on_each_member's_sign": {"agree": 4, "disagree": 0}, "on_each_pair's_order": {"agree": 5, "disagree": 0, "too_close_to_tell": 1}, "mean_difference": 0.0225, "mean_absolute_difference_as_percent_of_the_mean_size": 1.5, "mean_absolute_difference_in_changes_between_members_as_percent_of_their_mean_size": 5.9}, "PBEsol against r²SCAN": {"on_each_member's_sign": {"agree": 4, "disagree": 0}, "on_each_pair's_order": {"agree": 5, "disagree": 0, "too_close_to_tell": 1}, "mean_difference": -0.0725, "mean_absolute_difference_as_percent_of_the_mean_size": 3.9, "mean_absolute_difference_in_changes_between_members_as_percent_of_their_mean_size": 4.2}}}, {"quantity": "shift from the substrate's own line, of a surface atom that the species has changed, in eV", "methods_and_checks": ["Plane-wave PAW DFT in VASP 6.6.1, as the difference of total energies with and without a core hole, corrected on a surface for the hole's periodic images. Each functional takes the same structure, which r²SCAN+rVV10 in our DFT code relaxed, mostly from a learned potential's proposal. Each element's binding energies are tied to one measured line, so the functionals' agreement on their size shows little, and it's their changes between members that test them. The runs have a frozen core, and on our test molecules r²SCAN's 2p shifts of Al, Si, P and S were on average 6 to 7% larger than all-electron PySCF's, by up to 0.6 eV, and some metals' were off by as large a share or more. A small shift whose initial- and final-state parts nearly cancel can be off by a larger one. A member with unlike atoms of an element gives the sort that its note names. Unless the quantity names an element, that atom can be of another element from one member to the next, as the one that binds comes first. Outside metals each face has its own zero, its vacuum level, so a change of binding energy between faces includes that of their potentials, and spectra wouldn't show it as it stands. Members can differ in their site and coverage, and their own records have the known errors."], "members": [{"member": "bare Si(100), with buckled dimers (p(2×2))", "note": "2p3/2 of surface Si bonded to 3 Si, and to Cl of the species; its sort is unchecked against measurements", "r²SCAN": 0.84, "HSE06": 0.87, "PBEsol": 0.76}, {"member": "Si(100)-(2×1), with one Cl on each dimer atom", "note": "2p3/2 of surface Si bonded to 3 Si, and to Si of the species; its sort is unchecked against measurements", "r²SCAN": 0.14, "HSE06": 0.16, "PBEsol": 0.14}, {"member": "Si(100)-(2×1), with one H on each dimer atom", "note": "2p3/2 of surface Si bonded to H and 2 Si, and to Si of the species; its sort is unchecked against measurements", "r²SCAN": 0.17, "HSE06": 0.17, "PBEsol": 0.13}, {"member": "Si(100)-(2×1), with one OH and one H on each dimer, and every OH on the same side of the row", "note": "2p3/2 of surface Si bonded to 3 Si, and to Si of the species; its sort is unchecked against measurements", "r²SCAN": 0.16, "HSE06": 0.18, "PBEsol": 0.16}], "agreement": {"margin": 0.1, "all methods": {"on_each_member's_sign": {"agree": 4, "disagree": 0}, "on_each_pair's_order": {"agree": 3, "disagree": 0, "too_close_to_tell": 3}}, "HSE06 against r²SCAN": {"on_each_member's_sign": {"agree": 4, "disagree": 0}, "on_each_pair's_order": {"agree": 3, "disagree": 0, "too_close_to_tell": 3}, "mean_difference": 0.0175, "mean_absolute_difference_as_percent_of_the_mean_size": 5.3, "mean_absolute_difference_in_changes_between_members_as_percent_of_their_mean_size": 4.3}, "PBEsol against r²SCAN": {"on_each_member's_sign": {"agree": 4, "disagree": 0}, "on_each_pair's_order": {"agree": 3, "disagree": 0, "too_close_to_tell": 3}, "mean_difference": -0.03, "mean_absolute_difference_as_percent_of_the_mean_size": 9.2, "mean_absolute_difference_in_changes_between_members_as_percent_of_their_mean_size": 13.3}}}]}